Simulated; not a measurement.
{"formula": "Zr4PtZn3", "space_group": "Pmm2", "property": "plasma frequency and Fermi velocity", "method": {"name": "r²SCAN", "program": "The DFT code and BoltzTraP2 26.3.1", "known_error": "In our tests on 28 metals, its plasma frequencies missed the measured ones by 13% in the median and were mostly too high, most of all in the magnets Fe and FeSn, at 1.7 and 2.6 times the measured."}, "notes": ["BoltzTraP2 interpolated the bands from 252 irreducible k-points. The sums over the Fermi surface are at 300 K, without spin–orbit coupling. The plasma frequency is Drude's, unscreened. All electrons are taken to have one mean free path λ, which isn't calculated. Correlations that make electrons heavier are left out."], "values": {"plasma_frequency_eV": 3.07, "rms_fermi_velocity_1e5_m_per_s": 3.07, "resistivity_times_mean_free_path_1e-16_ohm_m2": 17.0, "lowest_plasma_frequency_eV": 1.79, "highest_plasma_frequency_eV": 3.86, "resistivity_times_mean_free_path_along_best_axis_1e-16_ohm_m2": 11.7, "resistivity_times_mean_free_path_along_worst_axis_1e-16_ohm_m2": 42.8}, "structure": {"cell": {"a": 3.425, "b": 4.195, "c": 10.538}, "sites": [["Zr", "1a", 0, 0, 0], ["Zr", "1b", 0, 0.5, 0.3104], ["Zr", "1c", 0.5, 0, 0.505], ["Zr", "1d", 0.5, 0.5, 0.8008], ["Pt", "1a", 0, 0, 0.7335], ["Zn", "1b", 0, 0.5, 0.5764], ["Zn", "1c", 0.5, 0, 0.2262], ["Zn", "1d", 0.5, 0.5, 0.0797]], "relaxed_in": "r²SCAN", "starting_structure": "a calculated one from the Alexandria database"}, "ground_state": {"method": "r²SCAN", "program": "dft", "energy_above_hull_meV_per_atom": 62, "magnetic_order": "none"}, "notes_on_the_results": {"notes": ["The plasma frequency is 3.86 eV along a, 3.19 along b and 1.79 along c, with a root mean square of 3.07. On their own k-mesh, these sums have 0.72 states per eV and atom at the Fermi level.", "The resistivity times λ is 11.7 × 10⁻¹⁶ Ω m² along a, 14.7 along b and 42.8 along c, with a harmonic mean of 17.0."]}, "run_times": {"this_property": ["r²SCAN single point with band energies (8 atoms, 324 k-points, bands at 100 k-points): 37 s on 4 vCPUs (AMD EPYC).", "r²SCAN single point with band energies, 2 runs (8 atoms, 324 k-points): 14 s (bands at 252 k-points) and 20 s (bands at 320 k-points) on 16 vCPUs (AMD EPYC).", "BoltzTraP2, band interpolation and Boltzmann transport, 2 runs (8 atoms, 8 bands): 4 s (100 irreducible k-points) and 4 s (252 irreducible k-points) on 4 vCPUs (Intel Xeon).", "Together these used 12 vCPU-minutes."]}}